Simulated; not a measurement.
{"formula": "BiGaTeCl4", "space_group": "I-4", "property": "core-level shift in X-ray photoemission", "of": {"line": "Ga 2p", "reference": "gallium, in space group 64"}, "method": {"name": "r²SCAN without spin–orbit coupling, with a core electron taken out of one atom in a supercell of 28 atoms, and the valence electrons relaxed (ΔSCF). Our own script subtracts the reference crystal's result", "program": "VASP 6.6.1, with our DFT code and pydefect 0.10.1 for a charged supercell's images", "known_error": "Our only tests on halides were five lines of Cl, Br and I, whose shifts lay from 0.3 eV below rough measured ones to 1.7 above them, and in oxides with a gap most shifts were about 1 eV too high."}, "notes": ["The hole leaves the supercell charged. The screening part includes a correction of +0.52 eV for its periodic images, with the electrons' permittivity of 4.1 to 4.2 that our DFT code gives in r²SCAN.", "Counted from the valence band's top, as the known error's measurements of such crystals are too, a shift tells as much of that top as of the atom's charge. Counted from the Fermi level, as most spectra are, the line would lie higher by up to that top's real distance from the conduction band. The top is r²SCAN's, whose error differs between kinds of state, so a small shift between two crystals with unlike tops may be the functional's.", "A positive shift is a higher binding energy than the reference's. The initial-state part is from the level's depth in the ground state, and the screening part is positive where the hole is screened less well than in the reference. Satellites, vibrations and surfaces are left out.", "The level's depth is from the crystal's own cell, and the screening part from two runs of the supercell with the same settings, with the hole and without. There the hole's atom is a species of its own, and the others may have softer PAW files.", "The reference was calculated at its measured structure.", "The remaining notes are on the crystal's structure and ground state.", "Without spin–orbit coupling, the gap in r²SCAN+rVV10 of a compound of Pb, Bi or Po can be far wider than the real one, as it is in PbTe and Bi₂Te₃.", "With spin–orbit coupling a gap in r²SCAN+rVV10 is usually too narrow, so it needn't be nearer the real one than the gap without."], "caution": "The crystal's structure or ground state is in some doubt; see the notes after the results.", "values": {"binding_energy_from_the_valence_band_top_eV": 1116.98, "binding_energy_shift_eV": 0.58, "initial_state_part_eV": -1.17, "screening_part_eV": 1.75, "counted_from": "the valence band's top", "reference_counted_from": "the Fermi level"}, "structure": {"cell": {"a": 12.229, "c": 11.464}, "sites": [["Bi", "8g", 0.0579, 0.165, 0.1243], ["Ga", "8g", 0.0722, 0.3007, 0.4581], ["Te", "8g", 0.0553, 0.1582, 0.8611], ["Cl", "8g", 0.0483, 0.1348, 0.3869], ["Cl", "8g", 0.0805, 0.6307, 0.5168], ["Cl", "8g", 0.1111, 0.6488, 0.1877], ["Cl", "8g", 0.1862, 0.2949, 0.6054]], "relaxed_in": "r²SCAN+rVV10", "starting_structure": "a guess, made by putting other elements into another crystal's structure, and relaxing or resizing it with learned potentials"}, "ground_state": {"method": "r²SCAN+rVV10", "program": "our DFT code", "energy_above_hull_meV_per_atom": 0, "magnetic_order": "none"}, "notes_on_the_results": {"notes": ["The remaining notes are on the crystal's structure and ground state.", "The ground state's band edges weren't searched for again with spin–orbit coupling, so its gap with that may be too wide."]}, "run_times": {"this_property": ["Our DFT code, r²SCAN DFPT permittivity and Born charges with their ground state (28 atoms, 3×3×3 k-mesh, further k-points of its own for the field's response): 85 s on 16 vCPUs (Intel Xeon).", "pydefect, image-charge correction: 2 s on 4 vCPUs (AMD EPYC).", "Its runs, timed or not, include those on its reference."]}}